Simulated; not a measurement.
{"formula": "TiPdSb", "space_group": "Pnma", "property": "Mössbauer parameters", "of": {"nucleus": "121Sb"}, "method": {"name": "r²SCAN", "program": "dft", "known_error": "In our tests its isomer shifts missed 16 measured ones by 0.5 mm/s on average, and its quadrupole couplings missed 83 measured ones of various elements, three of them Sb's, by 10% in the median."}, "notes": ["The parameters are for atoms at rest. Velocities are for the γ ray of 37.13 keV. The coupling is eQVzz, for the ground level's tabulated quadrupole moment Q of −543 mb (Stone, IAEA, INDC(NDS)-0833, 2021).", "The hyperfine field rests on the calculated magnetic order, leaves out its orbital and dipolar parts, and isn't given as a value. At Sb in Pd₂MnSb it was 15% too large (Phys. Rev. C 13, OSTI 7362589).", "The isomer shift is against InSb, from the density at the nucleus by a straight line that is fitted to the measured shifts of 16 sites. In our tests that line put InSb itself at +0.47 mm/s, and not at zero. How well it ranks similar crystals hasn't been tested.", "Spin–orbit coupling is left out, which can move the gradients at and beside Sb. In our tests it moved some heavy elements' by next to nothing, and Bi's in Bi₂Se₃ by over half.", "The gradients are those of the magnetic state, whose order, uneven filling of the orbitals or slight distortion can give a site a gradient or an asymmetry that the structure's symmetry forbids.", "The remaining notes are on the crystal's structure and ground state.", "r²SCAN can give a metal moments that are too large, or that the real one lacks, and can choose the wrong order."], "values": {"sites": {"Sb": {"isomer_shift_mm_per_s": 2.49, "quadrupole_coupling_mm_per_s": -3.53, "Vzz_1e21_V_per_m2": 8.05, "asymmetry": 0.39, "Vzz_axis": "at 32° to its shortest bond (to Pd)", "contact_hyperfine_field_T": null}}}, "structure": {"cell": {"a": 6.632, "b": 4.216, "c": 7.883}, "sites": [["Ti", "4c", 0.0351, 0.25, 0.1943], ["Pd", "4c", 0.1377, 0.25, 0.5597], ["Sb", "4c", 0.2357, 0.25, 0.8823]], "relaxed_in": "r²SCAN", "starting_structure": "a calculated one from the Alexandria database"}, "ground_state": {"method": "r²SCAN", "program": "dft", "energy_above_hull_meV_per_atom": 74, "magnetic_order": "ferromagnetic"}, "notes_on_the_results": {"notes": ["At Sb the calculation gives a contact hyperfine field of −21.9 T, counted as positive along the crystal's net spin moment.", "By Löwdin's projections, Sb's valence shell holds 1.53 s and 3.83 p electrons, of which the p orbital along the axis of Vzz holds 1.24 electrons, and the two across it 1.30 each on average. These counts move charge from anions to cations, so they compare only between sites with like neighbours, and to about 0.03 electron. In our tests an imbalance of under 0.2 electron followed the gradient poorly. In a few test crystals an s electron was worth about −19 mm/s of shift, and a p electron +1."]}, "run_times": {"this_property": ["r²SCAN single point with electric field gradients, 2 runs (12 atoms, spin-polarised): 60 s (420 k-points) and 1.9 min (840 k-points) on 16 vCPUs (Intel Xeon).", "r²SCAN single point (12 atoms, 512 k-points, spin-polarised): 81 s on 16 vCPUs (Intel Xeon).", "Together these used 68 vCPU-minutes."]}}